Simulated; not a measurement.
{"formula": "CuAlS2", "space_group": "I-42d", "property": "an insulator's optical gap, which is its quasiparticle gap less the exciton's binding", "method": {"name": "G₀W₀ with the Wannier–Mott model, starting from the crystal as relaxed in r²SCAN", "program": "dft", "as_run": ["Optical gap by G₀W₀, with the Wannier–Mott model in place of the Bethe–Salpeter equation, in the DFT code, from r²SCAN's states on its structure from r²SCAN. Spin–orbit coupling, phonons and the ions' screening are left out."], "by_quantity": ["optical gap: G₀W₀ and the Wannier–Mott model, for the lowest exciton, which may be dark or indirect; with the binding by the Wannier–Mott model"], "in_general": "The lowest singlet exciton's binding energy is taken off G₀W₀'s gap from r²SCAN. Spin–orbit coupling, phonons and the ions' screening are left out. The result missed 45 measured optical gaps above 3 eV by 0.4 eV on average, against HSE06's 0.8. It averaged 0.3 eV too low above 5 eV. Those tests extrapolated the basis, where this calculation takes the DFT code's correction for it, and their errors needn't hold where compact d or f levels form a band edge. The DFT code calculates the quasiparticle levels and solves the equation. Our own scripts extrapolate both in k-points, apply the DFT code's correction for the incomplete basis, subtract the binding from the gap, and use the Wannier–Mott formula for an exciton that is too wide.", "caveats": ["No parameter was fitted to measurement, but r²SCAN is G₀W₀'s usual start here because it came nearest to measured gaps in tests, which may have included this crystal."]}, "notes": ["Optical gap by G₀W₀, with the Wannier–Mott model in place of the Bethe–Salpeter equation, in the DFT code, from r²SCAN's states on its structure from r²SCAN. Spin–orbit coupling, phonons and the ions' screening are left out."], "caution": "Some of these results are doubtful; see the notes after them.", "values": {"optical_gap_by_G₀W₀_and_the_Wannier–Mott_model_in_eV": "3.24 (with the binding by the Wannier–Mott model)", "energy_of_the_lowest_direct_exciton_by_G₀W₀_and_the_Wannier–Mott_model_in_eV": 3.24, "excess_of_the_least_direct_gap_over_the_band_gap_by_G₀W₀_before_the_exciton_in_eV": 0, "binding_energy_of_the_exciton_that_the_optical_gap_counts_in_eV": "0.08 (by the Wannier–Mott model)", "band_gap_by_G₀W₀_before_the_exciton_in_eV": 3.32, "is_found_to_have_a_dark_or_weak_lowest_exciton_with_no_bright_line_within_0.4_eV_(counted_as_no_if_its_brightness_isn't_calculated)": false}, "structure": {"cell": {"a": 5.294, "c": 10.478}, "sites": [["Cu", "4a", 0, 0, 0], ["Al", "4b", 0, 0, 0.5], ["S", "8d", 0.2568, 0.25, 0.125]], "relaxed_in": "r²SCAN", "starting_structure": "a measured one from the Crystallography Open Database"}, "notes_on_the_results": {"notes": ["Band gap by G₀W₀: 3.32 eV, direct, at Γ.", "The exciton is too wide for the equation's k-meshes, so its binding there isn't settled. The Wannier–Mott model stands in, with r²SCAN's masses and an electronic permittivity of 6.00 by perturbation theory. It gives a binding energy of 0.08 eV. The exciton's brightness isn't calculated.", "Optical gap: 3.24 eV, with a numerical error of about 0.26 eV. That error's share from the basis isn't measured for this crystal, but is taken as 40% of G₀W₀'s correction for it, and at least 0.25 eV.", "The compact d levels of Cu converge very slowly with the basis in GW, so where they form a band edge, the gap rests on the DFT code's correction for that basis, and may be off by a few tenths of an eV."], "on_the_method": {"caveats": ["The exciton is too wide for the equation's k-meshes, so its binding there isn't settled. The Wannier–Mott model stands in, with r²SCAN's masses and an electronic permittivity of 6.00 by perturbation theory. It gives a binding energy of 0.08 eV.", "The compact d levels of Cu converge very slowly with the basis in GW, so where they form a band edge, the gap rests on the DFT code's correction for that basis, and may be off by a few tenths of an eV."], "uncertainty_of_the_calculation": {"optical gap": "0.26 eV"}}}, "run_times": {"this_calculation": ["G₀W₀@r²SCAN quasiparticle energies with their ground state, 2 runs (8 atoms, 367 bands, 100 eV screening cutoff): 37 s (16 k-points) and 1.7 min (32 k-points) on 4 vCPUs (AMD EPYC).", "G₀W₀@r²SCAN quasiparticle energies without the basis correction, with their ground state (8 atoms, 32 k-points, 367 bands, 100 eV screening cutoff): 30 s on 4 vCPUs (Intel Xeon).", "G₀W₀@r²SCAN quasiparticle energies with the basis correction, with their ground state (8 atoms, 32 k-points, 237 bands, 101 eV screening cutoff): 26 s on 4 vCPUs (Intel Xeon).", "r²SCAN single point with band energies, 3 runs (8 atoms): from 4 s (75 k-points, bands at 6 k-points) to 10 s (245 k-points, bands at 53 k-points) on 4 vCPUs, summing to 23 s.", "r²SCAN DFPT permittivity and Born charges with their ground state (8 atoms, 147 k-points, 256-point k-mesh for the field's response in a reduced basis, 1,152-point k-mesh for the sum of the electric susceptibility): 2.1 min on 16 vCPUs (AMD EPYC).", "BSE@r²SCAN singlet and triplet excitons with their ground state and RPA screening, 4 runs (8 atoms, 4 valence and 3 conduction bands, 118 empty bands in the screening, 50 eV screening cutoff): from 8 s (32 k-points) to 5.3 min (8×8×8 k-mesh) on 16 vCPUs, summing to 7.0 min.", "Together these used 2.7 vCPU-hours."]}}